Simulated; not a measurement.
{"property": "how strain changes a hop's barrier", "host": "hcp Ti", "formula": "Ti", "defect": "Ru on a site of Ti paired with a vacancy of Ti", "symbol": "Ru_Ti–v_Ti", "method": "Plane-wave PAW DFT, in a supercell of 96 sites with 4×4×3 k-points, Methfessel–Paxton smearing of 0.2 eV and the defect's own symmetry, at 0 K and without vibrations, dispersion or spin–orbit coupling. The starts are the lowest form and the highest saddle of the lowest path for long-range travel that a search with elastic bands had found in r²SCAN, without strain and with an older build. That path keeps the vacancy within 4.2 Å of the guest. PBEsol relaxed the atoms to 0.005 eV/Å without strain, and to 0.01 at each strain of the series. The saddle, to twice those forces, came from a minimum-mode search on 2×2×2 k-points that tested its curvature and order once but not its ends, and was mostly followed by relaxations across that mode and our own Newton steps along it. r²SCAN and RPBE each moved the atoms again, without strain. Each method has its own lattice and elastic constants, and its cutoff's middle is 390 eV in PBEsol, 450 eV in r²SCAN and 390 eV in RPBE. Each relaxed cell was searched for lower electronic states of that symmetry. A strained one starts from the unstrained structure and magnetic order, so another form may come lower under strain. Dipoles come from the stress less the perfect supercell's, averaged over the defect's own symmetry.", "known_error": "This kind missed its check against measurements. The main methods missed five measured migration volumes, all small and four of them in metals, by 93% of their mean size on average, and one in its sign. PBEsol came within 15% on average of ten activation volumes of diffusion in Cu, Ag, Au and Al, but those are mostly the vacancy's formation. Five interstitials' anisotropies at rest in bcc metals came within 4% on average, though four were measured only as one range. No compound or saddle's anisotropy was checked. The k-mesh suits the barrier and the migration volume, in which its error mostly cancels, but is coarse for each state's own relaxation volume and dipole. ", "definitions": "Strain and stress are positive in tension. The conventional cell's a lies along x and its b in the plane of x and y, and tensors are listed as xx, yy, zz, yz, xz and xy. The elastic dipole is minus the formation energy's slope in the strain, with the atoms' chemical potentials fixed. The relaxation volume is that energy's slope in the pressure, where 1 Å³ is 6.24 meV/GPa. It's the crystal's change of volume at a fixed number of sites. An atom's listed neighbours are only its nearest, and may leave out bonds that are over about a tenth longer. So these volumes and the series leave out the new site that a vacancy's atom may take elsewhere, which its formation volume and enthalpy would include. The barrier is the saddle's energy over the lowest form's, which needn't lie beside it, and leaves out the defect's formation. The migration dipole is the saddle's less the mean over the lowest form's orientations, and a positive migration volume means that pressure raises the barrier. Under biaxial strain the crystal is a film on the named plane with a free face, and under uniaxial stress a bar along the named direction with free sides, both by linear elasticity. Slopes are for the printed orientation under each equivalent plane or direction. The series takes at each sign the one that lowers the energy most, as if the defect could turn, and does so for the form and the saddle separately, so it gives the easiest copy of this hop, which needn't be enough for long-range travel. The barrier's slopes hold only while a strain splits the lowest form's orientations by less than kT.", "notes": ["In this host the slopes under biaxial strain or uniaxial stress may depend on the k-mesh. In three of eight repeats on a finer k-mesh in non-cubic metals, a single defect's slope under biaxial strain or uniaxial stress moved by 12 to 17%, while its volume held.", "Another form lay within 0.15 eV of the lowest, and could fall below it under strain."], "host_crystal": {"space_group": "P6_3/mmc", "a_b_c_Å": {"PBEsol": [2.901, 2.901, 4.589], "r²SCAN": [2.935, 2.935, 4.637], "RPBE": [2.967, 2.967, 4.695]}, "volume_per_atom_Å3": {"PBEsol": 16.72, "r²SCAN": 17.3, "RPBE": 17.89}, "bulk_modulus_GPa": {"PBEsol": 120, "r²SCAN": 118, "RPBE": 106}, "elastic_constants_in_PBEsol_GPa": {"C11": 178, "C12": 95, "C13": 82, "C33": 201, "C44": 41, "C66": 41}}, "lowest_form": {"structure_in_PBEsol": {"point_group_within_0.04_Å": "1", "in_words": "One Ru has 6 Ti at 2.56 to 2.69 Å, and lies 0.49 Å from a site of Ti, which in the perfect crystal has 12 neighbours at a mean 2.87 Å. A site of Ti, which in the perfect crystal has 12 neighbours at a mean 2.87 Å, is empty, with 9 Ti at 2.54 to 2.86 Å, 2 Ti at 3.04 Å and 1 Ru at 3.14 Å from its middle. The host's other largest moves are Ti by 0.46 Å and Ti by 0.42 Å.", "nearest_atoms_Å": ["Ru -0.93 0.54 -1.14", "Ti 1.99 0.41 -0.96", "Ti -2.00 2.88 -1.14", "Ti -3.49 0.29 -1.14", "Ti 0.64 -1.96 -1.00", "Ti -1.77 -0.66 1.01", "Ti -0.32 1.88 1.01", "Ti -0.47 1.94 -3.39", "Ti -1.91 -0.57 -3.39", "Ti 0.91 -2.19 3.35", "Ti 2.35 0.31 3.35", "Ti 2.37 -2.99 1.11", "Ti 3.78 -0.55 1.11", "Ti -0.54 0.31 3.44", "Ti -0.59 -3.16 1.16", "Ti 2.44 2.10 1.17"]}, "elastic_dipole_eV": {"PBEsol": [-13.1, -3.6, -12.7, -0.2, 0.5, 8.4], "r²SCAN": [-12.1, -3.5, -13.1, 0.4, 1.4, 8.2], "RPBE": [-11.1, -2.8, -11.4, -0.5, 1.2, 7.2]}, "relaxation_volume_Å3": {"PBEsol": -13.0, "r²SCAN": -13.1, "RPBE": -12.8}}, "saddle": {"structure_in_PBEsol": {"point_group_within_0.04_Å": "m", "in_words": "One Ru has 1 Ti at 2.28 Å and 5 Ti at 2.69 to 2.79 Å, and lies 1.21 Å from a site of Ti, which in the perfect crystal has 12 neighbours at a mean 2.87 Å. A site of Ti, which in the perfect crystal has 12 neighbours at a mean 2.87 Å, is empty, with 1 Ru at 1.84 Å, 10 Ti at 2.71 to 2.92 Å and 1 Ti at 3.09 Å from its middle.", "nearest_atoms_Å": ["Ru -0.64 0.66 0.00", "Ti -2.45 -0.73 0.00", "Ti 1.81 1.78 0.00", "Ti 2.04 -1.47 2.21", "Ti 2.04 -1.47 -2.21", "Ti 0.70 1.03 2.37", "Ti 0.70 1.03 -2.37", "Ti -2.22 1.02 2.27", "Ti -2.22 1.02 -2.27", "Ti -0.80 -1.49 2.26", "Ti -0.80 -1.49 -2.26", "Ti 3.49 -0.60 0.00", "Ti -0.73 -3.15 0.00", "Ti 2.07 -3.20 0.00"]}, "elastic_dipole_eV": {"PBEsol": [-7.5, -9.2, -12.2, 0.0, 0.0, 3.4], "r²SCAN": [-7.2, -9.0, -12.7, 0.0, 0.0, 3.2], "RPBE": [-5.7, -8.8, -10.8, 0.0, 0.0, 3.3]}, "relaxation_volume_Å3": {"PBEsol": -12.8, "r²SCAN": -13.2, "RPBE": -12.8}}, "hop": {"largest_moves_between_its_ends": "Ru by (-1.4, 2.5, 0.0) Å", "barrier_eV": {"PBEsol": 0.69, "r²SCAN": 0.73, "RPBE": 0.64}, "migration_dipole_eV": {"PBEsol": [0.9, -0.9, 0.5, 0.0, 0.0, 3.4], "r²SCAN": [0.6, -1.2, 0.4, 0.0, 0.0, 3.2], "RPBE": [1.2, -1.9, 0.7, 0.0, 0.0, 3.3]}, "migration_volume_Å3": {"PBEsol": 0.2, "r²SCAN": 0.0, "RPBE": 0.0}, "slopes_of_the_barrier": {"meV_per_%_of_biaxial_strain": {"(0 0 1)": {"PBEsol": 4, "r²SCAN": 9, "RPBE": 12}}, "meV_per_%_of_strain_under_uniaxial_stress": {"[1 0 0]": {"PBEsol": -12, "r²SCAN": -9, "RPBE": -18}, "[1 1 0]": {"PBEsol": -35, "r²SCAN": -29, "RPBE": -25}, "[0 1 0]": {"PBEsol": 50, "r²SCAN": 47, "RPBE": 54}}}, "classical_rates_with_an_assumed_prefactor_of_1e13_per_s": {"at_400_°C": {"log10_of_hops_per_s": {"PBEsol": 7.8, "r²SCAN": 7.5, "RPBE": 8.2}, "factor_at_1_GPa_of_pressure": {"PBEsol": 0.98, "r²SCAN": 1.0, "RPBE": 1.0}, "range_of_the_methods_in_decades": 0.7}}}, "agreement_of_the_methods": "Each of the defect's volumes and slopes has 3 methods. Of the 6 that aren't close to zero, they agree on every sign, and their range is a median 21% of the largest size. With PBEsol on 6×6×4 k-points, the migration volume is 0.2 Å³ against 0.2, which differs by 0% of the host's volume per atom. Its dipole's components change by up to 0.0 eV and its principal values by 0.0, of at most 3.6. The barrier there is 0.69 eV again.", "series_in_PBEsol": {"hydrostatic_pressure": {"volume_change_%": [-1.5, 0.0, 1.5], "pressure_GPa": [1.85, 0.0, -1.74], "lowest_form": {"mean_distance_from_Ru_to_its_6_nearest_Ti_Å": [2.612, 2.621, 2.629], "mean_distance_from_an_empty_site_of_Ti_to_its_neighbours_Å": [2.799, 2.819, 2.841]}, "saddle": {"mean_distance_from_Ru_to_its_1_nearest_Ti_Å": [2.284, 2.284, 2.283], "mean_distance_from_an_empty_site_of_Ti_to_its_neighbours_Å": [2.749, 2.765, 2.782]}, "barrier_eV": [0.694, 0.691, 0.689]}, "biaxial_strain_on_(0 0 1)": {"strain_%": [-2.0, -1.0, 0.0, 1.0, 2.0], "stress_GPa": [-4.26, -2.1, 0.0, 2.02, 3.93], "volume_change_per_unit_strain": 1.18, "lowest_form": {"mean_distance_from_Ru_to_its_6_nearest_Ti_Å": [2.624, 2.623, 2.621, 2.618, 2.615], "mean_distance_from_an_empty_site_of_Ti_to_its_neighbours_Å": [2.789, 2.805, 2.819, 2.831, 2.843]}, "saddle": {"mean_distance_from_Ru_to_its_1_nearest_Ti_Å": [2.266, 2.274, 2.284, 2.29, 2.299], "mean_distance_from_an_empty_site_of_Ti_to_its_neighbours_Å": [2.744, 2.755, 2.765, 2.773, 2.78]}, "barrier_eV": [0.678, 0.685, 0.691, 0.692, 0.684]}, "uniaxial_stress_along_[1 0 0]_unless_another_is_named": {"strain_%": [-1.0, 0.0, 1.0], "stress_GPa": [-1.24, 0.0, 1.11], "volume_change_per_unit_strain": 0.34, "lowest_form": {"direction": ["[0 1 0]", null, "[1 1 0]"], "mean_distance_from_Ru_to_its_6_nearest_Ti_Å": [2.622, 2.621, 2.619], "mean_distance_from_an_empty_site_of_Ti_to_its_neighbours_Å": [2.809, 2.819, 2.819]}, "saddle": {"direction": ["[0 1 0]", null, "[1 1 0]"], "mean_distance_from_Ru_to_its_1_nearest_Ti_Å": [2.303, 2.284, 2.312], "mean_distance_from_an_empty_site_of_Ti_to_its_neighbours_Å": [2.767, 2.765, 2.775]}, "barrier_eV": [0.722, 0.691, 0.79]}}, "run_times": ["PBEsol relaxation and search for lower states of the perfect supercell, in the DFT code, 2 runs (96 atoms): 50 to 93 s each on 32 vCPUs (AMD EPYC).", "PBEsol relaxation and search for lower states, in the DFT code, 2 runs (95 atoms): 603 to 1,258 s each on 32 vCPUs (AMD EPYC, Intel Xeon).", "PBEsol relaxations and searches for lower states under strain of the perfect supercell, in the DFT code, 4 runs (96 atoms): 106 to 193 s each on 32 vCPUs (AMD EPYC).", "PBEsol relaxations and searches for lower states under strain, in the DFT code, 3 runs (95 atoms): 1,243 to 1,528 s each on 32 vCPUs (Intel Xeon).", "PBEsol saddle search, in the DFT code (95 atoms): 408 s on 32 vCPUs (AMD EPYC).", "PBEsol saddle search and search for lower states, in the DFT code, 2 runs (95 atoms): 553 to 733 s each on 32 vCPUs (AMD EPYC).", "PBEsol saddle searches and searches for lower states under strain, in the DFT code, 3 runs (95 atoms): 2,011 to 3,417 s each on 32 vCPUs (AMD EPYC 9755, Intel Xeon).", "r²SCAN relaxation and search for lower states of the perfect supercell, in the DFT code (96 atoms): 77 s on 32 vCPUs (AMD EPYC).", "r²SCAN relaxation and search for lower states, in the DFT code (95 atoms): 7,435 s on 32 vCPUs (AMD EPYC 9755).", "r²SCAN saddle search and search for lower states, in the DFT code (95 atoms): 1,460 s on 32 vCPUs (AMD EPYC).", "RPBE relaxation and search for lower states of the perfect supercell, in the DFT code (96 atoms): 51 s on 32 vCPUs (AMD EPYC).", "RPBE relaxation and search for lower states, in the DFT code (95 atoms): 1,155 s on 32 vCPUs (AMD EPYC 9755).", "RPBE saddle search and search for lower states, in the DFT code (95 atoms): 975 s on 32 vCPUs (AMD EPYC).", "PBEsol relaxation and search for lower states, in the DFT code, in which at least one calculation stopped for want of memory (95 atoms): 608 s on 32 vCPUs (Intel Xeon)."]}